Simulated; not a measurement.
{"formula": "PtVSe4", "space_group": "Cm", "property": "relaxed structure and formation energy", "method": {"name": "r²SCAN+rVV10", "program": "dft", "known_error": "On layered crystals in our tests, it missed measured formation enthalpies by 0.08 eV per atom and volumes by 1.9% on average. Its competing phases and elements may have used any of our builds. Put on one zero, their energies agreed within 0.13 meV per atom in nine of ten, but about one magnetic run in fifty ended in another state."}, "notes": ["A learned potential took the relaxation's first steps, and DFT finished it. No distortion of lower symmetry was looked for, except any that an order of spins or orbitals brings, so the crystal may be unstable against one.", "The values with spin–orbit coupling rest on a further run, with no atom moved and the spins started along c. All the others leave it out.", "The hull is built from a list of measured and predicted phases of these elements, in the same method. Most of those were relaxed by a learned potential and then loosely by DFT, which in a few left the potential's cell as it was.", "In our tests the cohesive energies of 22 transition metals missed by 0.4 eV per atom on average, and a compound carries its elements' errors in proportion.", "A label such as Se1 counts that element's sites, in the structure's order.", "The formation energy is relative to fcc Pt, bcc V and trigonal Se.", "Our list of phases has no other structure of this formula, so none was compared.", "Without a U, the gap in r²SCAN+rVV10 of a compound with moments on an open d shell can be several times too narrow.", "r²SCAN+rVV10 can choose the wrong magnetic order, or give one to a crystal that really has none."], "values": {"formation_energy_eV_per_atom": -0.601, "energy_above_hull_meV_per_atom": 49, "cohesive_energy_eV_per_atom": 4.24, "band_gap_eV": 0.31, "gap_is_direct": false, "least_direct_gap_eV": 0.58, "density_g_per_cm3": 7.22, "volume_Å3_per_atom": 21.53, "magnetic_order": "ferromagnetic", "kind_of_order_is_decided_in_this_method": true, "net_moment_μB_per_formula_unit": 1.0, "formation_energy_with_spin_orbit_eV_per_atom": -0.596, "band_gap_with_spin_orbit_eV": 0.24, "dimensions_of_bonding": 2, "is_polar": true, "nearest_neighbours_Å": {"V–Se": 2.37, "Pt–Se": 2.49}, "neighbours": {"Pt": "6 Se at 2.49 to 2.56 Å and 2 V at 3.07 Å [PtSe₆ octahedron, angles 83 to 100°]", "V": "6 Se at 2.37 to 2.61 Å and 2 Pt at 3.07 Å [VSe₆ octahedron, uneven bonds, angles 80 to 107°]", "Se1": "1 Pt at 2.51 Å and 2 V at 2.57 Å", "Se2": "2 Pt at 2.49 Å and 1 V at 2.61 Å", "Se3": "1 V at 2.37 Å and 2 Pt at 2.56 Å", "Se4": "2 V at 2.49 Å and 1 Pt at 2.54 Å"}, "shortest_distances_of_other_pairs_Å": {"Pt–Pt": 3.59, "V–V": 3.59}, "lowest_mixture_of_other_formulas": [{"formula": "PtSe2", "space_group": "P-3m1", "share_of_atoms": 0.5, "formation_energy_eV_per_atom": -0.443, "structure_is_from": "the Materials Project"}, {"formula": "V5Se8", "space_group": "C2/m", "share_of_atoms": 0.374, "formation_energy_eV_per_atom": -0.987, "structure_is_from": "the Materials Project"}, {"formula": "V2Se9", "space_group": "C2/c", "share_of_atoms": 0.126, "formation_energy_eV_per_atom": -0.471, "structure_is_from": "the Materials Project"}], "energy_above_that_mixture_meV_per_atom": 49}, "structure": {"cell": {"a": 12.399, "b": 3.594, "c": 5.891, "beta": 100.22}, "sites": [["Pt", "2a", 0, 0, 0], ["V", "2a", 0.4957, 0, 0.5766], ["Se", "2a", 0.1052, 0, 0.4051], ["Se", "2a", 0.3929, 0, 0.1501], ["Se", "2a", 0.6331, 0, 0.9112], ["Se", "2a", 0.8625, 0, 0.6248]], "relaxed_in": "r²SCAN+rVV10", "before_relaxation": {"source": "a calculated one from the Alexandria database", "space_group": "Cm", "cell": {"a": 13.151, "b": 3.599, "c": 5.957, "beta": 99.65}, "sites": [["Pt", "2a", 0, 0, 0], ["V", "2a", 0.4948, 0, 0.58], ["Se", "2a", 0.0978, 0, 0.4055], ["Se", "2a", 0.3992, 0, 0.1591], ["Se", "2a", 0.6271, 0, 0.9055], ["Se", "2a", 0.8681, 0, 0.6272]]}}, "notes_on_the_results": {"notes": ["Through its 6 Se, Pt shares edges with 2 Pt and 4 V. Through its 6 Se, V shares edges with 4 Pt and 2 V.", "The strongest bonds, judged by their lengths, form layers, and the shortest contact between those is Se–Se at 3.55 Å.", "The band gap is indirect, from a point near k = (0.16, 0.01, −0.16) to a point near k = (0, 0.49, 0). Both edges of the gap belong to the majority spin. The least direct gap within one spin lies at a point near k = (0.94, 0.28, −0.26). Here k is in the reciprocal axes of the conventional cell."]}, "run_times": {"relaxation_and_ground_state": ["The learned potential PET-OMat, first guess at the structure, which DFT may not use (6 atoms): 10 s on 4 vCPUs (AMD EPYC).", "r²SCAN+rVV10 single point, 10 runs: from 8 s (6 atoms, 120 k-points, light settings) to 20 s (6 atoms, 80 k-points, spin-polarised) on 4 vCPUs (AMD EPYC), summing to 2.3 min.", "r²SCAN+rVV10 single point, 7 runs (spin-polarised): from 9 s (12 atoms, 60 k-points, light settings) to 39 s (24 atoms, 40 k-points, light settings) on 16 vCPUs (AMD EPYC), summing to 2.1 min.", "r²SCAN+rVV10 relaxation, 6 runs (spin-polarised): from 20 s (6 atoms, 162 k-points, 6 steps) to 1.7 min (24 atoms, 96 k-points, 6 steps) on 16 vCPUs (AMD EPYC), summing to 4.0 min.", "r²SCAN+rVV10 single point with band energies, 3 runs (6 atoms, 384 k-points, spin-polarised): from 15 s (bands at 34 k-points) to 33 s (bands at 280 k-points) on 16 vCPUs (AMD EPYC), summing to 71 s.", "r²SCAN+rVV10 single point with band energies (6 atoms, 120 k-points, bands at 20 k-points, spin-polarised): 24 s on 4 vCPUs (AMD EPYC).", "r²SCAN+rVV10+SOC single point with band energies (6 atoms, 120 k-points, bands at 20 k-points): 20 s on 16 vCPUs (AMD EPYC).", "Together these used 2.2 vCPU-hours."]}}